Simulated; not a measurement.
{"formula": "Ag2CuAsO4", "space_group": "P1", "property": "point defect", "of": {"defect": "As vacancy"}, "method": {"name": "r²SCAN supercell at one k-point, searched from several starting structures in PBEsol, corrected for its size, and set against HSE06's band edges", "program": "VASP 6.6.1, with our DFT code for the band edges and the permittivity, and pydefect 0.10.1 for the correction", "known_error": "This sort of defect wasn't checked systematically, but donors' levels deeper than 0.1 eV were 0.4 eV from measured ones on average, and anion vacancies' 0.6 eV; formation energies were 0.5 eV off for Schottky and Frenkel pairs, nearly all in halides, and a like calculation of neutral oxygen vacancies was 0.8 eV off."}, "notes": ["Charges from +1 to −5 were calculated, in a supercell of 64 atoms whose images lie 10.1 Å apart. There, at one mean-value k-point, away from Γ, VASP relaxed 50 defect structures with PBEsol, and then, with r²SCAN, the best at each charge that the defect held. A relaxation stops, often at its first step in the second functional, once it is predicted to gain under 4 meV more in the first or 8 meV in the second, and that gain is counted. One that runs out of steps may have up to 50 meV left. The size correction (after Kumagai and Oba) uses a static permittivity of 10.7 to 12.7 by axis.", "Each charge's spin was chosen at a k-point that splits degenerate levels, and in PBEsol unless another came close there, so a higher one may be the true one. Only the nearest neighbours are listed, so longer bonds may be left out.", "The remaining notes are on the crystal's structure and ground state.", "r²SCAN binds monovalent Cu in oxides too weakly against divalent Cu and the metal, by about 0.1 eV for each Cu atom in our test against measurement. So it makes Cu₂O unstable against CuO and Cu, though the real one is stable.", "r²SCAN puts Cu's and Ag's filled d levels too high, so such a compound's gap is typically 0.8 to 1.5 eV too narrow, and can close."], "caution": "Some of these results are doubtful; see the notes after them.", "structure": {"cell": {"a": 4.998, "b": 5.058, "c": 5.294, "alpha": 63.7, "beta": 64.95, "gamma": 85.22}, "sites": [["Ag", "1a", 0, 0, 0], ["Ag", "1a", 0.1661, 0.7502, 0.5344], ["Cu", "1a", 0.3814, 0.6061, 0.9755], ["As", "1a", 0.7407, 0.3126, 0.4837], ["O", "1a", 0.0924, 0.2628, 0.2618], ["O", "1a", 0.5272, 0.9908, 0.6308], ["O", "1a", 0.6147, 0.5976, 0.2576], ["O", "1a", 0.753, 0.3794, 0.7667]], "relaxed_in": "r²SCAN", "starting_structure": "a calculated one from the Alexandria database"}, "values": {"stable_charges": null, "transition_levels": null, "formation_energy_with_fermi_level_at_valence_band_top_eV": null, "formation_energy_with_fermi_level_in_mid_gap_eV": null}, "ground_state": {"method": "r²SCAN", "program": "our DFT code", "energy_above_hull_meV_per_atom": 71, "magnetic_order": "none"}, "notes_on_the_results": {"notes": ["The band edges are HSE06's, by our DFT code, 1.1 eV apart. Aligned by the mean electrostatic potential, HSE06's valence-band top lies 0.74 eV below r²SCAN's, and its conduction-band bottom 0.04 eV above r²SCAN's, whose gap is 0.31 eV with the supercell's settings. Unless it is said below, a deep level stays put while those edges move, so its depth changes by that edge's shift.", "The defect's levels aren't settled, since at a charge of −5 the whole cell rearranged. Started from the same rearrangement, the perfect supercell gains nothing that matters in PBEsol, so the rearrangement is the defect's own, and reaches too far for this cell.", "The study goes on without counting those runs of the defect, so none of the numbers below is settled. As the Fermi level rises through the gap, the defect's charge goes from +1 to 0, then −1, then −3. (+1/0) lies 0.06 eV above the valence-band top and 1.03 eV below the conduction-band bottom. (0/−1) lies 0.12 eV above the valence-band top and 0.97 eV below the conduction-band bottom. (−1/−3) lies 1.06 eV above the valence-band top and 0.04 eV below the conduction-band bottom. It takes more than one electron at once (negative U), and there the charge −2 lies 0.34 eV higher. At a charge of 0 the hole has a wide orbital made of the band's own states, so that hole's energy is counted from the valence-band top, and moves with it from r²SCAN to HSE06. But one of the defect's orbitals is on the border between those that move with their band edge and those that don't, which leaves its acceptor level (between 0.12 and 0.87 eV above the valence-band top) and its formation energy unsettled.", "At a charge of −3, with two unpaired electrons and 59% of the atoms' spin on two Cu and one O, one Ag atom nearby moves 2.4 Å towards the site, and then has 3 O at 2.16 to 2.42 Å. At a charge of −1, with two unpaired electrons and 58% of the atoms' spin on three Cu and one O, one O atom nearby moves 1.7 Å, and then has 1 O at 1.47 Å, while one other O atom moves 1.3 Å. At a charge of 0, with one unpaired electron and 47% of the atoms' spin on two Cu and one O, one O atom nearby moves 1.6 Å, and then has 1 O at 1.44 Å, while one other O atom moves 1.2 Å. At a charge of +1, one O atom nearby moves 1.6 Å, into the empty site, and then has 1 O at 1.33 Å.", "Formation energy, not settled: 5.26 eV with the Fermi level in mid-gap (5.62 eV at the valence-band top and 4.63 eV at the conduction-band bottom), under the conditions of growth that favour the defect most, with a chemical potential, counted from the element at 0 K, of −1.66 eV for As, in equilibrium with elemental Ag, O₂ gas at 1000 K and 1 bar and solid Ag₃AsO₄ (structure by analogy). Under the conditions that favour it least, it costs 0.09 eV more. These energies put the crystal 71 meV per atom above its competing phases of other formulas, so it is taken as level with them, which narrows the chemical potentials' range or fixes them.", "At a charge of −3 the defect can capture a hole from the valence-band top, which frees 0.72 eV. Its luminescence isn't settled, since with the atoms held the charge of −2 didn't stay on the defect, so these numbers are only for information. The relaxation is −0.63 eV within the cell, and −0.51 eV with the correction for its size, which would put the emission's peak at 1.23 eV. This capture is at the level (−2/−3), 0.72 eV above the valence-band top and 0.38 eV below the conduction-band bottom. That isn't among the levels above, since the state at a charge of −2 misses being stable by 0.34 eV where it comes nearest. In that state, with one unpaired electron, one O atom nearby moves 1.7 Å, and then has 1 O at 1.48 Å, while one other O atom moves 1.3 Å.", "At a charge of −3 and −5 at least one starting structure didn't settle, or rearranged the whole cell, and is left out. At a charge of −3 or above, the vacancy's holes can bond the anions around it in many ways. So further starting structures brought those anions together, or moved one towards the empty site. The most promising new structures, if any, were also relaxed in r²SCAN, and count where it finds them clearly lower. A still lower one isn't ruled out. That near the conduction-band bottom, and at so high a charge, (−1/−3) may not lie in the gap at all, given the error of the correction for the cell's size.", "These further numbers aren't settled. Another state at a charge of −5 isn't counted, since the whole cell rearranged. If it is counted, then by r²SCAN's own states, at +1, 0, −1, −2, −3, −4 and −5, the uncounted state at a charge of −5 misses being stable by 1.40 eV."]}, "run_times": {"this_property": ["Our DFT code, r²SCAN single point (8 atoms, 100 k-points): 7 s on 4 vCPUs (Intel Xeon 6975P-C).", "Our DFT code, HSE06 single point with band energies (8 atoms, 150 k-points, bands at 2 k-points): 2.1 min on 16 vCPUs (AMD EPYC).", "Our DFT code, r²SCAN single point with band energies (8 atoms, 180 k-points, bands at 4 k-points): 24 s on 4 vCPUs (Intel Xeon 6975P-C).", "Our DFT code, r²SCAN DFPT Γ-point phonons, permittivity and Born charges with their ground state (8 atoms, 216 k-points, further k-points of its own for the field's response): 1.9 min on 16 vCPUs (AMD EPYC).", "pydefect, finite-size charge corrections, 61 runs: 1 to 3 s each on 4 vCPUs, summing to 2.4 min.", "Its runs, timed or not, include those on the perfect crystal, and any on an element, but not those behind its hull of competing phases."]}}